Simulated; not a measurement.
{"formula": "K2La2Ti3O10", "space_group": "I4/mmm", "property": "elastic stiffness", "method": {"name": "r²SCAN, from the stresses under strains of about 1% with the atoms relaxed, at 0 K", "program": "dft", "known_error": "In our tests of r²SCAN on semiconductors and insulators without moments, the bulk modulus was typically 6% from the measured one (167 crystals), and the shear modulus 4%, mostly too high (57)."}, "notes": ["The constants are the independent ones, in Voigt's notation, with x along a and y in the plane of a and b.", "The first three moduli are a polycrystal's, as Hill's means of Reuss's and Voigt's bounds, and they give the sound speeds and the Debye temperature. The hydrostatic bulk modulus is a single crystal's, in the limit of zero pressure. The minimum conductivity is Cahill's estimate of what vibrations alone would carry in the same solid fully disordered, at high temperature, and isn't the crystal's.", "An elastically stable crystal can still have unstable vibrations.", "The remaining notes are on the crystal's structure and ground state.", "The gap in r²SCAN is typically 20 to 30% too narrow, by our tests."], "structure": {"cell": {"a": 3.881, "c": 29.713}, "sites": [["K", "4e", 0, 0, 0.2922], ["La", "4e", 0, 0, 0.4282], ["Ti", "2a", 0, 0, 0], ["Ti", "4e", 0, 0, 0.1408], ["O", "4c", 0, 0.5, 0], ["O", "4e", 0, 0, 0.0645], ["O", "4e", 0, 0, 0.1995], ["O", "8g", 0, 0.5, 0.1275]], "relaxed_in": "r²SCAN", "starting_structure": "a calculated one from the Materials Project"}, "values": {"bulk_modulus_GPa": 116, "shear_modulus_GPa": 60.3, "young_modulus_GPa": 154, "poisson_ratio": 0.28, "elastically_stable": true, "elastic_constants_GPa": {"C11": 260, "C12": 69.9, "C13": 69.1, "C33": 148, "C44": 38.6, "C66": 97.7}, "density_g_per_cm3": 4.89, "hydrostatic_bulk_modulus_GPa": 112, "bulk_modulus_bounds_GPa": [112, 121], "shear_modulus_bounds_GPa": [55.0, 65.7], "universal_anisotropy_index": 1.0, "bulk_over_shear_modulus": 1.93, "young_moduli_along_x_y_z_GPa": [222, 222, 119], "linear_compressibilities_along_x_y_z_per_TPa": [2.01, 2.01, 4.88], "longitudinal_sound_speed_km_per_s": 6.34, "transverse_sound_speed_km_per_s": 3.51, "mean_sound_speed_km_per_s": 3.91, "debye_temperature_K": 493, "minimum_lattice_thermal_conductivity_W_per_m_K": 1.3}, "ground_state": {"method": "r²SCAN", "program": "dft", "energy_above_hull_meV_per_atom": 0, "magnetic_order": "none"}, "run_times": {"this_property": ["r²SCAN relaxation in a fixed cell for the elastic constants, 5 runs (17 atoms, 81 k-points): from 23 s (4 steps) to 52 s (7 steps) on 4 vCPUs, summing to 3.0 min."]}}